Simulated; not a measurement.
{"defect": "a vacancy of O", "passivant": "F", "place": "0.3 Å into the Si from interface 1, Si(001) under SiO₂", "stack": "SiO₂ on Si(001) (model 3)", "series": ["the passivants of one O vacancy (at O208, a vacancy of O) in a stack of SiO₂ on Si(001) (model 3), by the passivant", "F at the O vacancy of amorphous SiO₂ in a stack of SiO₂ on Si(001) (model 3), by its depth at interface 1, Si(001) under SiO₂", "F, at the vacancy that O208 leaves in a stack of SiO₂ on Si(001) (model 3), and in stacks of the same bonding, by the channel's share of Ge"], "model": "The clean cell has 208 atoms and is 10.9 × 10.9 Å in the plane. It repeats 18 Å of Si and 12 Å of amorphous SiO₂, with no vacuum. In the plane the Si has r²SCAN's lattice constant (a = 5.444 Å). The film is one small, fully bonded network of about 2.2 g/cm³, which stands in for the glass. The channel's atoms with one, two and three bonds to O number 2, 5 and 2 at interface 1, and 2, 5 and 0 at interface 2. The cell is one of 48 networks that were annealed by switching bonds under a model of springs, with six H atoms on chosen sorts of site. The learned potential PET-MAD relaxed the lowest, and r²SCAN chose among eight for a low energy, a clean gap, a small field in the channel and a usual density. The cell was aged until 47 anneals and pushes with PET-MAD proposed nothing that r²SCAN put 0.01 eV lower. r²SCAN then relaxed its atoms and its period. A real interface has many local structures, and this is only one. The disorder of so small a cell leaves a built-in field of about 0.5 V/nm in the film, in HSE06, which shifts its levels with depth.", "method": "Plane-wave PAW DFT in our DFT code, with waves that fade out about a cutoff of 510 eV and end at 561, the one k-point (¼, ¼, ¼) and 0.01 eV of Gaussian smearing. The meta-GGA r²SCAN and the screened hybrid HSE06 each relaxed all the atoms, at a fixed lattice. The learned potential PET-MAD, which knows no charge, relaxed 46 starts of the bare defect and 48 with the passivant, and proposed their forms. Rough neutral single points, and then the relaxed states' orbitals, suggested which charges could be stable with the Fermi level between about -1.6 and 2.7 eV on HSE06's scale below. No charge past ±4 was tried, nor past ±2 in a cell that differs from the clean one only by an O atom or an added H. r²SCAN relaxed the likeliest forms, and any that were built by rule, with the charge +2, +1 or 0 when bare and +1, 0 or −1 with the passivant. In each charge that the bare defect or the passivated one held, it also relaxed any new form among the lowest two that another learned potential found from those forms and 32 or more distortions. For the bare and the passivated defect that search had two rounds, whose starts and forms are counted together, repeats included. The second had more and other distortions, and handed up to twice as many forms to r²SCAN. HSE06 relaxed the lowest of them, and further starts. Each charge's lowest state was then solved again with a free spin and a search for lower electronic states. A charge counts only if it stays at the defect, and its periodic images are removed by this study's own solution of Komsa and Pasquarello's model for layered dielectrics. The single points are only of the charges that HSE06 holds. So small a cell can't show a shallow level. A layer's band edges are calculated apart, in the same functional on a k-mesh, and lined up by the potential at its inner atoms. They are the bulk material's, and lack a thin layer's confinement, though a monolayer's are those of the lone sheet. A crystal's have r²SCAN's shift from spin–orbit coupling, which nothing else has, and a glass's lie in the tails of its bands. No energy has vibrations or temperature.", "known_errors": "Against 10 measured activation energies of H₂'s reaction with dangling bonds and of the H's loss, with zero-point terms, HSE06 was 0.35 eV off on average (16% of their size). That missed our marks, but beat predicting no change between like cases. The others' mean misses were: HISS 0.36 eV (17%), r²SCAN 0.39 eV (18%). At the Si and Ge of a channel, its barriers counted from H₂ in the gas were on average 0.33 eV too low (21%), and its energies to free an H atom 0.48 eV too high (18%). Some of the measured barriers count from H₂ dissolved in the oxide, which could move that first error by 0.1 eV (6%) either way. Those are all in Si, SiGe, SiC or SiO₂, and no other material's, passivant's or step's energy was checked. r²SCAN's anharmonic X–H stretches were on average 2.6% from 12 measured ones, some of them on free surfaces. That failed our check, as it did no better between like cases than predicting no change. Against 10 measured levels of dangling bonds at Si and SiC under SiO₂, HSE06 was 0.58 eV off on average (28% of the gap). That failed our check, as it did no better between like cases than predicting no change. On Si its +1/0 levels were on average 0.31 eV too low (28%), and its 0/−1 levels 0.13 eV too high (12%). On SiC those of a C adatom over a second-layer C, which may not be the measured centre, were 2.01 eV too high (62%). Against 46 measured levels of main-group defects in bulk crystals, placed in the middle of such stacks' channels, HSE06 gave a value for 43, and was 0.13 eV off on average (7% of the gap). That missed our marks, but beat predicting no change between like cases. Against 24 measured levels of transition metals placed likewise, HSE06 was 0.18 eV off on average (13% of the gap). That passed our check. Against 9 measured levels in insulators, which are less surely assigned, HSE06 gave a value for 7, and was 0.54 eV off on average (8% of the insulator's calculated gap), mostly too low. That missed our marks, but beat predicting no change between like cases. Against 36 measured valence offsets at insulators, HSE06 was 0.73 eV off on average (36% of their size), mostly too low. That missed our marks, but beat predicting no change between like cases. HSE06's isotropic hyperfine couplings were a median of 22% from 9 measured ones. That missed our marks, but beat predicting no change between like cases. This stack's HSE06 barrier for holes from Si into amorphous SiO₂, as a mean over its interfaces, is 0.69 eV (15%) under the median of 4 laboratories' measurements. This stack's HSE06 barrier for electrons from the valence edge of Si into amorphous SiO₂, as a mean over its interfaces, is 0.55 eV (13%) under the median of 2 laboratories' measurements. A 4×4 k-mesh moved r²SCAN's formation energies of seven defects by up to 0.03 eV (about 1%) in a stack on Si that is 12 Å wide, and a Si vacancy's by 0.18 eV (about 5%) in one of 11 Å. The search for forms had one round unless the method says two, and it can miss a lower one, above all in a glass. After one round, a harder search put some charge over 0.1 eV lower in r²SCAN in 18 of 70 random defects, by 0.55 eV on average (19% of those formation energies) and up to 1.3. After two, a third round did so in 8 of 50 others, by 0.47 eV on average (23% of those formation energies) and up to 1.0. A state with fewer than two unpaired electrons had our DFT code's light search for lower electronic states, and its standard one lowered none of 180 such states. In 139 defects, VASP's r²SCAN levels on the same structures differed by 0.02 eV on average (0.8% of the first layer's HSE06 gap). In 73 cases drawn at random, a wider search from another seed found a passivated form over 0.1 eV lower in r²SCAN for 21, by up to 3.44 eV (74% of its binding energy). In 69 cases, VASP's r²SCAN binding energy on the same structures differed by 0.03 eV on average (0.5%).", "notes": ["The lone interstitial: In HSE06's charge +1 it brings the new bonds Si55–F209 and Si61–F209. In HSE06's charge −1 it brings the new bond Si54–F209.", "Bare: Other charges were tried only in r²SCAN, which gave none that HSE06 took up. This cell can't show a shallow level.", "With the passivant: In charge −1 the atoms ended in different forms in HSE06 and r²SCAN, so part of their difference is one of structure.", "With the passivant: The defect may have further levels in its own layer's wider gap, since a charge whose orbital lies in the bands of Si can't be kept on it here."], "conventions": "Edges, levels and orbitals count from each functional's own valence edge of Si, where that layer comes nearest to the bare defect, though a lone interstitial inside that layer counts from the edge at its own place. A built-in field makes that edge vary with depth, which moves any energy that changes the charge. A binding energy is what it takes to remove the passivant, and a reaction energy is negative where passivation gives energy off. An energy at an edge or at mid-gap has the Fermi level there in Si, and each defect in its lowest held charge. Atoms keep their numbers in the clean stack, added ones follow those, and z runs across the layers. Each near atom is at its periodic image nearest the defect, so a bond may cross the cell's edge. An IAO charge is an atom's charge in our DFT code's intrinsic atomic orbitals.", "band_edges_eV": {"HSE06": {"Si": {"valence": 0.0, "conduction": 1.13}, "amorphous SiO₂": {"valence": -3.43, "conduction": 4.05}}, "HISS": {"Si": {"valence": 0.0, "conduction": 1.41}, "amorphous SiO₂": {"valence": -3.92, "conduction": 4.62}}, "TASK": {"Si": {"valence": 0.0, "conduction": 1.0}, "amorphous SiO₂": {"valence": -3.24, "conduction": 5.26}}, "r²SCAN": {"Si": {"valence": 0.0, "conduction": 0.76}, "amorphous SiO₂": {"valence": -2.85, "conduction": 3.52}}, "G₀W₀ from HSE06, in the bulk crystal, on HSE06's scale, with no like correction to the defect's levels": {"known_error": "G₀W₀'s edges aren't shown to be better than the hybrids'. It has no vertex terms or vibrations, its gap of Si is 1.41 eV, or 26% over the 1.12 measured at room temperature, and a start from r²SCAN made seven crystals' gaps 6 to 15% narrower.", "Si": {"valence": -0.55, "conduction": 0.86}}}, "binding_energy_eV": {"against a free F atom": {"with both in charge 0": {"HSE06": 4.16, "HISS": 4.34, "r²SCAN": 4.44}, "at the valence edge": {"HSE06": 5.17, "HISS": 5.57, "r²SCAN": 5.13}, "at mid-gap": {"HSE06": 4.61, "HISS": 4.87, "r²SCAN": 4.75}, "at the conduction edge": {"HSE06": 4.37, "HISS": 4.44, "r²SCAN": 4.52}}, "against interstitial F, as found at one place 8.1 Å into the Si": {"at the valence edge, where HSE06 gives that the charge +1": {"HSE06": 1.86, "r²SCAN": 1.84}, "at mid-gap, where HSE06 gives that the charge +1": {"HSE06": 1.86, "r²SCAN": 1.84}, "at the conduction edge, where HSE06 gives that the charge −1": {"HSE06": 1.75, "r²SCAN": 1.8}}}, "reaction_energy_at_mid-gap_eV": {"exchanging atoms with F₂ molecules": {"HSE06": -3.83, "HISS": -4.22, "r²SCAN": -3.89}, "from HF, giving off 1/2 H₂": {"HSE06": -0.92, "HISS": -1.18, "r²SCAN": -1.08}}, "effect on the gap of Si": {"bare, it is neutral across the gap; with the passivant, it has a deep level in the gap": ["HSE06", "HISS", "TASK", "r²SCAN"]}, "lowest_held_charges_as_the_Fermi_level_rises_through_that_gap": {"bare": {"HSE06": ["0"], "HISS": ["0"], "TASK": ["0"], "r²SCAN": ["0"]}, "passivated": {"HSE06": ["+1", "−1"], "HISS": ["+1", "0", "−1"], "TASK": ["+1", "0", "−1"], "r²SCAN": ["+1", "−1"]}}, "charge_transition_levels_eV": {"bare": "No deep level was found.", "passivated": {"+1/0, which are never the lowest together in HSE06": {"HSE06": 1.01, "HISS": 1.23, "TASK": 0.68, "r²SCAN": 0.69}, "+1/−1": {"HSE06": 0.96, "HISS": 1.27, "TASK": 0.7, "r²SCAN": 0.68}, "0/−1, which are never the lowest together in HSE06": {"HSE06": 0.91, "HISS": 1.31, "TASK": 0.71, "r²SCAN": 0.67}}}, "agreement_of_the_functionals": {"spread_of_the_binding_energy_at_mid-gap": "0.26 eV, or 6% of HSE06's binding energy", "all_give_the_reaction_with_the_elements_one_sign": true}, "bare_at_mid-gap_in_HSE06": [{"charge": "0", "net_spin_moment_mu_B": 0, "atoms": [{"atom": "Si99", "bonds_angstrom": {"O190": 1.658, "Si92": 2.367, "Si91": 2.371, "Si98": 2.606}, "bond_angles_degrees": [98.3, 104.6, 105.4, 108.0, 110.7, 127.7], "iao_charge": 0.57, "iao_charge_in_the_clean_stack": 1.09}, {"atom": "Si98", "bonds_angstrom": {"O203": 1.659, "Si95": 2.289, "Si90": 2.323, "Si99": 2.606}, "bond_angles_degrees": [96.8, 102.0, 106.9, 109.7, 112.5, 128.9], "iao_charge": 0.56, "iao_charge_in_the_clean_stack": 1.06}], "distances_across_the_defect_angstrom": {"Si99–Si98": 2.61}, "new_bonds_angstrom": {"Si98–Si99": 2.61}, "largest_move_of_a_host_atom_angstrom": {"within 5 Å": 0.27, "beyond": 0.21}, "included_correction_for_periodic_images_eV": 0.0}], "passivated_in_HSE06": [{"charge": "+1", "net_spin_moment_mu_B": 0, "atoms": [{"atom": "F209", "bonds_angstrom": {"Si99": 1.792, "Si98": 1.853}, "bond_angles_degrees": [139.9], "iao_charge": -0.46}, {"atom": "Si99", "bonds_angstrom": {"O190": 1.609, "F209": 1.792, "Si91": 2.334, "Si92": 2.338}, "bond_angles_degrees": [100.4, 101.7, 108.9, 113.6, 113.7, 116.5], "iao_charge": 1.02, "iao_charge_in_the_clean_stack": 1.09}, {"atom": "Si98", "bonds_angstrom": {"O203": 1.605, "F209": 1.853, "Si95": 2.25, "Si90": 2.305}, "bond_angles_degrees": [97.0, 101.4, 107.8, 109.4, 113.4, 124.3], "iao_charge": 0.98, "iao_charge_in_the_clean_stack": 1.06}], "distances_across_the_defect_angstrom": {"Si99–Si98": 3.42}, "new_bonds_angstrom": {"Si98–F209": 1.85, "Si99–F209": 1.79}, "largest_move_of_a_host_atom_angstrom": {"within 5 Å": 0.22, "beyond": 0.03}, "included_correction_for_periodic_images_eV": 0.06, "near_atoms_angstrom": {"F209": [-0.36, 0.2, -0.41], "Si98": [0.99, -0.88, -1.06], "O203": [1.66, -1.4, 0.3], "Si99": [-1.68, 1.26, -1.01], "O190": [-2.29, 1.79, 0.39], "O108": [-1.04, -2.72, -0.56], "O200": [1.4, 2.13, 1.74], "Si90": [-0.36, -2.44, -2.07], "Si95": [2.45, 0.43, -2.16], "Si92": [-0.5, 2.82, -2.29], "Si123": [2.96, -1.98, 1.1], "Si105": [2.02, 3.16, 0.62], "Si91": [-3.18, -0.03, -2.25], "Si103": [3.57, 1.77, -0.51], "Si84": [0.93, 1.51, -3.61], "O157": [-0.12, -2.45, 3.25], "O166": [-1.75, -0.43, 3.66], "O188": [2.44, -2.24, 2.58], "Si81": [-1.8, -1.32, -3.6]}}, {"charge": "0", "net_spin_moment_mu_B": 1, "atoms": [{"atom": "F209", "bonds_angstrom": {"Si98": 1.607}, "iao_charge": -0.53}, {"atom": "Si99", "bonds_angstrom": {"O190": 1.636, "Si91": 2.305, "Si92": 2.326}, "bond_angles_degrees": [113.7, 114.9, 115.1], "iao_charge": 0.56, "iao_charge_in_the_clean_stack": 1.09}, {"atom": "Si98", "bonds_angstrom": {"F209": 1.607, "O203": 1.627, "Si95": 2.259, "Si90": 2.309}, "bond_angles_degrees": [102.0, 103.4, 105.8, 110.7, 115.6, 117.4], "iao_charge": 1.08, "iao_charge_in_the_clean_stack": 1.06}], "distances_across_the_defect_angstrom": {"Si99–Si98": 3.52}, "new_bonds_angstrom": {"Si98–F209": 1.61}, "largest_move_of_a_host_atom_angstrom": {"within 5 Å": 0.9, "beyond": 0.16}, "hirshfeld_spins": {"Si99": 0.48}, "hyperfine_couplings_MHz": [{"atom": "Si99", "isotope": "Si-29", "isotropic": -358.1, "principal_values": [-482.8, -297.2, -294.2]}, {"atom": "F209", "isotope": "F-19", "isotropic": 251.5, "principal_values": [193.3, 195.3, 365.8]}, {"atom": "Si88", "isotope": "Si-29", "isotropic": -47.8, "principal_values": [-57.9, -43.5, -42.1]}, {"atom": "O190", "isotope": "O-17", "isotropic": -23.3, "principal_values": [-36.7, -17.0, -16.2]}], "localised_orbitals": [{"eV": 0.04, "spin": "up", "filling": 1.0, "share_on_the_near_atoms": 0.68, "largest_shares": {"Si99": 0.38, "Si92": 0.07, "Si91": 0.06}}], "included_correction_for_periodic_images_eV": 0.0}, {"charge": "−1", "net_spin_moment_mu_B": 0, "atoms": [{"atom": "F209", "bonds_angstrom": {"Si98": 1.617}, "iao_charge": -0.55}, {"atom": "Si99", "bonds_angstrom": {"O190": 1.65, "Si92": 2.319, "Si91": 2.344, "Si98": 2.367}, "bond_angles_degrees": [98.0, 105.5, 110.9, 112.1, 113.1, 116.0], "iao_charge": 0.54, "iao_charge_in_the_clean_stack": 1.09}, {"atom": "Si98", "bonds_angstrom": {"F209": 1.617, "Si95": 2.291, "Si90": 2.358, "Si99": 2.367}, "bond_angles_degrees": [100.7, 102.5, 105.8, 105.9, 108.5, 131.2], "iao_charge": 0.54, "iao_charge_in_the_clean_stack": 1.06}, {"atom": "Si84", "bonds_angstrom": {"Si79": 2.334, "Si92": 2.353, "Si76": 2.378}, "bond_angles_degrees": [101.4, 101.4, 104.7], "iao_charge": -0.25, "iao_charge_in_the_clean_stack": 0.0}, {"atom": "Si95", "bonds_angstrom": {"O203": 1.712, "Si98": 2.291, "Si103": 2.377, "Si85": 2.426}, "bond_angles_degrees": [88.2, 92.7, 99.5, 114.7, 117.3, 127.0], "iao_charge": 0.46, "iao_charge_in_the_clean_stack": -0.11}, {"atom": "O203", "bonds_angstrom": {"Si123": 1.595, "Si95": 1.712}, "bond_angles_degrees": [151.8], "iao_charge": -0.96, "iao_charge_in_the_clean_stack": -0.91}], "distances_across_the_defect_angstrom": {"Si99–Si98": 2.37}, "new_bonds_angstrom": {"Si95–O203": 1.71, "Si98–Si99": 2.37, "Si98–F209": 1.62}, "broken_bonds_angstrom": {"Si84–Si95": 2.86, "Si98–O203": 2.82}, "largest_move_of_a_host_atom_angstrom": {"within 5 Å": 1.39, "beyond": 0.24}, "included_correction_for_periodic_images_eV": 0.0}], "higher_forms_with_the_passivant": {"charge 0": {"r²SCAN": [{"eV_higher": 0.04, "net_spin_moment_mu_B": 1, "new_bonds_angstrom": {"Si99–F209": 1.61}}, {"eV_higher": 0.08, "net_spin_moment_mu_B": 1, "new_bonds_angstrom": {"Si98–F209": 1.61}}, {"eV_higher": 0.18, "net_spin_moment_mu_B": 1, "new_bonds_angstrom": {"Si99–F209": 1.62}}]}, "charge −1": {"r²SCAN": [{"eV_higher": 0.11, "net_spin_moment_mu_B": 0, "new_bonds_angstrom": {"Si98–Si99": 2.61, "Si99–F209": 1.66}}, {"eV_higher": 0.24, "net_spin_moment_mu_B": 0, "new_bonds_angstrom": {"Si99–F209": 1.6}}, {"eV_higher": 0.3, "net_spin_moment_mu_B": 0, "new_bonds_angstrom": {"Si98–F209": 1.6}}]}}, "run_times": ["r²SCAN relaxation in our DFT code, 54 runs (207 to 209 atoms): 37 to 950 s each on 16 vCPUs (AMD EPYC, AMD EPYC 9755, AMD EPYC 9R45, Intel Xeon, Intel Xeon 6975P-C, Intel Xeon Platinum 8259CL).", "search of the defect's forms with the learned potential PET-MAD, 6 runs (207 to 209 atoms): 164 to 299 s each on 16 vCPUs (AMD EPYC, Intel Xeon).", "r²SCAN single point with a search for lower states in our DFT code, 5 runs (207 to 208 atoms): 67 to 289 s each on 16 vCPUs (AMD EPYC, AMD EPYC 9755, Intel Xeon, Intel Xeon Platinum 8488C).", "r²SCAN rough single points on the proposed forms in our DFT code, 9 runs (207 to 209 atoms): 28 to 100 s each on 16 vCPUs (AMD EPYC, Intel Xeon).", "relaxations with a learned potential, and not DFT, 12 runs (207 to 209 atoms): 3 to 13 s each on one shared H100.", "HSE06 relaxation in our DFT code, 2 runs (207 to 208 atoms): 10 to 17 s each on one H200.", "HSE06 single point with a search for lower states in our DFT code, 2 runs (207 to 208 atoms): 24 to 27 s each on one H200.", "HISS single point with a search for lower states in our DFT code, 2 runs (207 to 208 atoms): 39 to 50 s each on one H200.", "TASK single point with a search for lower states in our DFT code, 5 runs (207 to 208 atoms): 72 to 176 s each on 16 vCPUs (AMD EPYC, Intel Xeon).", "HSE06 relaxation in our DFT code, 5 runs (208 atoms): 288 to 759 s each on 16 vCPUs (AMD EPYC, Intel Xeon).", "HSE06 single point with a search for lower states in our DFT code, 3 runs (208 atoms): 789 to 950 s each on 16 vCPUs (AMD EPYC, Intel Xeon).", "HISS single point with a search for lower states in our DFT code, 3 runs (208 atoms): 1,465 to 1,997 s each on 16 vCPUs (Intel Xeon).", "r²SCAN relaxation in our DFT code, 7 runs (208 to 209 atoms): 10 to 16 s each on one H100.", "r²SCAN single point with a search for lower states in our DFT code, 3 runs (209 atoms): 10 s each on one H100.", "HSE06 relaxation in our DFT code, 4 runs (209 atoms): 14 to 32 s each on one H100.", "HSE06 single point with a search for lower states in our DFT code, 3 runs (209 atoms): 27 to 31 s each on one H100."]}